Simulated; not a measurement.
{"compound": "C8H12Ge", "formula": "C8H12Ge", "g_per_mol": 180.8, "smiles": "C=[CH][Ge]([CH]=C)([CH]=C)[CH]=C", "crystal": "This packing is hypothetical. The start is the measured structure of C8H12Si (Bartkowska and Krüger, 1997, doi:10.1107/S010827019700437X; COD 2006355), with its Si replaced by Ge. A real crystal of the compound, if there is one, may pack or join in another way, which would probably make it less volatile. As it's used here, it's in Pbca and is made of molecules, with 8 C8H12Ge in a primitive cell.", "method": "Plane-wave PAW DFT in VASP 6.6.1, at 520 eV, without spin–orbit coupling. rev-vdW-DF2 relaxed the crystal, with its cell and in its starting symmetry unless a mode at Γ proved clearly unstable, and the free molecule. r²SCAN-D4, r²SCAN+rVV10 and, in all but the dearest crystals, PBE0-D4 are single points on those structures. The compound is taken to stay this crystal and to evaporate whole: melting, other crystal forms, the loss of a ligand and decomposition weren't calculated, so a value doesn't show that it can be sublimed. Each molecule is in a cube that keeps it over 9 Å from its images, with a dipole correction. The crystal's k-mesh is 2×2×1 for its energies, in a primitive cell of 9.1×9.7×20.0 Å, and repeats over at least 10.5 Å for its relaxation. PBE0's exact exchange is cut off at 7 Å in both phases. No larger or smaller molecule was tried in the vapour. Its vibrations weren't calculated, so it has no vapour pressure, and the crystal's stability is untested.", "known_errors": ["In a check against measurements, rev-vdW-DF2 met our marks for enthalpies and temperatures, but missed our mark for changes between like compounds. They're mostly halides, carbonyls, cyclopentadienyls and β-diketonates, with no amide or alkoxide. Some vibrations, single points and gases' shapes were redone after its first scores.", "On 69 measured crystals the enthalpy's mean error was 13% in rev-vdW-DF2, 13% in r²SCAN-D4, 19% in r²SCAN+rVV10 and 11% in PBE0-D4, with biases of +8%, +3%, +17% and +3%. Part of that is the measurements', as two of one compound differ by 13% on average, in the 39 that have several. In rev-vdW-DF2 the change between 92 like pairs was off by 14 kJ/mol (81% of its mean size), with the right sign in 40 of the 53 changes of 10 kJ/mol or more.", "On 29, the kelvins at which a measured pressure is reached were off by 8%, 12%, 8% and 12%, in that order of methods, and the pressures by a mean 1.0, 1.6, 1.0 and 1.7 powers of ten. For the 16 metal-organics, hypothetical packings included, log10 of the calculated pressure over the measured one averaged +1.2, +1.9, +0.1 and +2.4, and 9 M(acac)3's entropies of sublimation were 12 to 20% too high, which r²SCAN+rVV10's high enthalpies offset.", "Hypothetical packings were off by 24% in 25 enthalpies and 15% in 6 temperatures, in rev-vdW-DF2. The worst temperature, ZrBr4's, was off by -44%.", "A second DFT program, our DFT code, repeated 44 early crystals' static energies on the same structures. It differed by a mean 1.5% in r²SCAN+rVV10, but was always lower in rev-vdW-DF2: by 4 to 7% for compounds with carbon, and by up to 18% for halides.", "In small crystals, 680 eV (six tested) or finer grids (five) moved the static energies by 0.6% at most. Another 3 Å on the least vacuum and the mesh's least repeat (eleven) moved them by up to 0.3%, or 2% in SbI3. A larger cell for the vibrations moved six crystals' entropies by up to 1.6%, and their lowest optical modes by up to 7%, but in 39 whose first cell had forces of over 0.04 eV/Å it moved the entropy by up to 6%, and in 17 of those a low mode by 10 to 58%. ", "For a random 30 early molecules of over 35 atoms, a longer search of the gas's shapes, from another seed, gained at most 0.6 kJ/mol (0.3% of the static energy). "], "spin": {"net_unpaired_electrons": "0", "about": "No other spin of the crystal's own molecule was calculated."}, "sublimation": [{"change": "C8H12Ge, crystal → C8H12Ge, gas", "static_energy_kJ_per_mol": {"rev-vdW-DF2": 68.1, "r²SCAN-D4": 66.1, "r²SCAN+rVV10": 70.8, "PBE0-D4": 66.8, "range": "4.7 kJ/mol, 7% of their mean size"}, "enthalpy_at_298_K_kJ_per_mol_guessed_as_2RT_less": {"rev-vdW-DF2": 63.1, "r²SCAN-D4": 61.1, "r²SCAN+rVV10": 65.8, "PBE0-D4": 61.9, "range": "4.7 kJ/mol, 7% of their mean size"}}], "parts_of_the_first_static_energy_kJ_per_mol": {"parting_the_rigid_molecules_in_rev-vdW-DF2": 70.0, "their_relaxing_in_the_gas_in_rev-vdW-DF2": -1.9, "the_D4_term_of_r²SCAN-D4": 42.3, "the_D4_term_of_PBE0-D4": 72.6}, "in_rev-vdW-DF2": {"mean_bonds_Å": {"relaxed_crystal": {"Ge–C": 1.95}, "gas": {"Ge–C": 1.95}}, "crystal": {"density_g_per_cm3": 1.35, "short_contacts_between_molecules_Å": {"C···H": 2.78, "Ge···H": 3.35, "H···H": 2.36}, "space_group": "Pbca", "hall_symbol": "-P 2ac 2ab", "cell_Å_and_degrees": [9.125, 20.03, 9.736, 90.0, 90.0, 90.0], "fractional_sites": "Ge 0.5177 0.1348 0.9422; C 0.6257 0.2280 0.7390; C 0.8193 0.1257 0.0352; C 0.5287 0.0286 0.7377; C 0.2422 0.1056 0.0800; C 0.5769 0.2212 0.8679; C 0.6881 0.0960 0.0339; C 0.4518 0.0793 0.7904; C 0.3620 0.1441 0.0780; H 0.6302 0.1857 0.6676; H 0.6646 0.2759 0.6987; H 0.9129 0.1047 0.0908; H 0.8395 0.1727 0.9806; H 0.6331 0.0120 0.7815; H 0.4897 0.0008 0.6477; H 0.2211 0.0676 0.0015; H 0.1596 0.1103 0.1613; H 0.5761 0.2649 0.9357; H 0.6719 0.0491 0.0903; H 0.3481 0.0934 0.7413; H 0.3773 0.1815 0.1591"}, "gas": {"C8H12Ge": {"search": "The learned potential OrbMol-v2 relaxed 40 shaken starts, with any groups turned, and no other isomer tried. DFT relaxed the shape that it has in the crystal's start, and the potential's lowest. They ended within 0.3 kJ/mol.", "dipole_D": 0.16, "structure_Å": "Ge 0.122 -0.045 -0.146; C -2.430 -1.340 -0.647; C 0.575 -1.836 2.102; C -1.091 1.945 1.590; C 1.855 1.639 -1.761; C -1.108 -1.387 -0.842; C 1.008 -0.758 1.441; C -0.863 1.568 0.328; C 1.457 0.390 -1.498; H -3.103 -2.107 -1.043; H -2.900 -0.528 -0.083; H -0.313 -2.390 1.781; H 1.087 -2.215 2.993; H -0.720 1.366 2.441; H -1.661 2.848 1.832; H 1.441 2.502 -1.232; H 2.616 1.859 -2.517; H -0.682 -2.221 -1.414; H 1.904 -0.234 1.793; H -1.259 2.178 -0.493; H 1.907 -0.440 -2.055"}}}, "run_times": ["r²SCAN single point on a molecule, to choose its spin, in VASP (21 atoms): 48 s on 16 vCPUs (AMD EPYC).", "rev-vdW-DF2 relaxation of a crystal and its cell in VASP (168 atoms): 2,731 s on 16 vCPUs (AMD EPYC).", "single points on a crystal, up to r²SCAN+rVV10, in VASP (168 atoms): 656 s on 16 vCPUs (AMD EPYC).", "single points on a crystal, up to PBE0, in VASP (168 atoms): 2,989 s on 16 vCPUs (AMD EPYC).", "rev-vdW-DF2 single point on a molecule in its crystal's shape, in VASP (21 atoms): 58 s on 16 vCPUs (AMD EPYC).", "a search of a molecule's shapes, with the learned potential OrbMol-v2 (21 atoms): 55 s on 8 vCPUs (AMD EPYC).", "rev-vdW-DF2 relaxation of a molecule in VASP, 2 runs (21 atoms): 244 to 530 s each on 16 vCPUs (AMD EPYC).", "single points on a molecule, up to r²SCAN+rVV10, in VASP (21 atoms): 177 s on 16 vCPUs (AMD EPYC).", "single points on a molecule, up to PBE0, in VASP (21 atoms): 86 s on 16 vCPUs (AMD EPYC)."]}